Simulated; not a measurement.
{"material": "amorphous Ti₀.₉Mg₀.₁O₁.₉ on 4H-SiC", "family": "amorphous insulators on GaN and silicon carbide", "design": {"channel": "4H-SiC", "host": "Ti", "guest": "Mg", "share": 0.1, "nitrogen": 0}, "what": "one periodic stack of amorphous Ti₀.₉Mg₀.₁O₁.₉ and 4H-SiC(0001), with two interfaces", "formula": "Mg3Ti31C120H24O77Si120", "method": "Quenched from the melt with the learned potential PET-MAD, and partly relaxed in r²SCAN with the channel's inner planes held. The barriers use this stack's line-up, HSE06 edges for the channel, and dielectric-dependent PBE0 edges for the vibrating glass. The channel is two mirrored halves, whose backs are capped with hydrogen and face each other across a gap.", "check_against_measurements": {"summary": "Barriers for holes were compared with 18 photoemission values from three groups, mostly of simple oxides on GaN. A change of insulator within one group's values was 0.63 eV off, against 1.03 eV for predicting no change, but among the metal oxides alone it was hardly better than predicting no change. Barriers for electrons failed the same check (1.6 eV off, no better than no change), and oxynitrides, the interface's own dipole and the other properties are unchecked.", "properties": {"barrier for holes": {"bar": "missed, with an error in a change of 0.63 eV, where 0.5 was allowed and predicting no change gives 1.03", "least_change_taken_as_resolved": "0.65 eV"}}, "failed": {"barrier for electrons": "an error in a change of 1.63 eV, against a bar of 0.50 and 1.60 for predicting no change"}}, "known_limit": "Against 12 measured cases on GaN and SiC, ten of this method's conduction edges were within about 0.8 eV, as often high as low. MgO's was about 3 eV too low, and that of an oxide of Al and Ti 1.5 eV too high. So a change in the barrier for electrons between insulators was no better than predicting none.", "caveats": ["By our own rule, a cell is partly crystallised if its cations' strongest Bragg peak is over half a perfect crystal's. Glassy ones have 0.15 to 0.4 of it, and some lie between.", "The hybrid's gaps of these glasses can miss those of real films by about 2 eV either way. Silica's is 9.9 eV against a measured 8.9 (Afanas'ev and Stesmans, 2000), and MgO's barriers on GaN are 2.3 eV for holes and 0.1 for electrons, against a measured 1.2 and 2.8 (Supardan and colleagues, 2019)."], "quench_ps": 13.8, "partly_crystallised": false, "strongest_bragg_peak_of_the_cations": 0.267, "barriers_ev": {"electrons": -0.725, "holes": 2.237}, "r2scan_gap_at_one_k_point_ev": 1.303, "largest_force_left_ev_angstrom": 0.116, "structure_from_learned_potential": {"lattice_angstrom": [[9.228, 5.328, 0.0], [-9.228, 5.328, 0.0], [0.0, 0.0, 45.208]], "sites_fractional": [["Si", 0.999, 0.5022, 0.6059], ["Si", 0.1685, 0.8357, 0.6062], ["Si", 0.0039, 0.0052, 0.6071], ["Si", 0.166, 0.3352, 0.6059], ["Si", 0.335, 0.6682, 0.608], ["Si", 0.3355, 0.1689, 0.6063], ["Si", 0.5032, 0.5017, 0.6071], ["Si", 0.6655, 0.8362, 0.6057], ["Si", 0.502, 0.0042, 0.6055], ["Si", 0.666, 0.3355, 0.6064], ["Si", 0.8312, 0.6689, 0.6074], ["Si", 0.833, 0.1687, 0.6053], ["C", 0.1684, 0.6684, 0.593], ["C", 0.3346, 0.002, 0.5919], ["C", 0.1689, 0.1694, 0.5923], ["C", 0.3347, 0.5018, 0.5935], ["C", 0.4984, 0.835, 0.5923], ["C", 0.5001, 0.3346, 0.592], ["C", 0.6663, 0.6699, 0.5923], ["C", 0.8357, 0.002, 0.5924], ["C", 0.668, 0.1702, 0.5917], ["C", 0.8325, 0.5025, 0.5925], ["C", 0.0003, 0.8359, 0.5933], ["C", 0.9996, 0.3354, 0.5919], ["Si", 0.1673, 0.6671, 0.5509], ["Si", 0.3336, 0.0003, 0.5505], ["Si", 0.1671, 0.167, 0.5507], ["Si", 0.3338, 0.5005, 0.5512], ["Si", 0.4992, 0.8332, 0.5507], ["Si", 0.4999, 0.3335, 0.5507], ["Si", 0.6666, 0.6671, 0.5508], ["Si", 0.834, 0.0001, 0.5506], ["Si", 0.6669, 0.1675, 0.5503], ["Si", 0.8328, 0.5004, 0.5508], ["Si", 0.9997, 0.8337, 0.5511], ["Si", 0.9997, 0.3336, 0.5504], ["C", 0.1667, 0.5, 0.5367], ["C", 0.3333, 0.8333, 0.5367], ["C", 0.1667, 1.0, 0.5367], ["C", 0.3333, 0.3333, 0.5367], ["C", 0.5, 0.6667, 0.5367], ["C", 0.5, 0.1667, 0.5367], ["C", 0.6667, 0.5, 0.5367], ["C", 0.8333, 0.8333, 0.5367], ["C", 0.6667, 1.0, 0.5367], ["C", 0.8333, 0.3333, 0.5367], ["C", 0.0, 0.6667, 0.5367], ["C", 0.0, 0.1667, 0.5367], ["Si", 0.1667, 0.5, 0.4948], ["Si", 0.3333, 0.8333, 0.4948], ["Si", 0.1667, 1.0, 0.4948], ["Si", 0.3333, 0.3333, 0.4948], ["Si", 0.5, 0.6667, 0.4948], ["Si", 0.5, 0.1667, 0.4948], ["Si", 0.6667, 0.5, 0.4948], ["Si", 0.8333, 0.8333, 0.4948], ["Si", 0.6667, 1.0, 0.4948], ["Si", 0.8333, 0.3333, 0.4948], ["Si", 0.0, 0.6667, 0.4948], ["Si", 0.0, 0.1667, 0.4948], ["C", 0.1667, 0.6667, 0.4808], ["C", 0.3333, 0.0, 0.4808], ["C", 0.1667, 0.1667, 0.4808], ["C", 0.3333, 0.5, 0.4808], ["C", 0.5, 0.8333, 0.4808], ["C", 0.5, 0.3333, 0.4808], ["C", 0.6667, 0.6667, 0.4808], ["C", 0.8333, 0.0, 0.4808], ["C", 0.6667, 0.1667, 0.4808], ["C", 0.8333, 0.5, 0.4808], ["C", 0.0, 0.8333, 0.4808], ["C", 0.0, 0.3333, 0.4808], ["Si", 0.1667, 0.6667, 0.4391], ["Si", 0.3333, 0.0, 0.4391], ["Si", 0.1667, 0.1667, 0.4391], ["Si", 0.3333, 0.5, 0.4391], ["Si", 0.5, 0.8333, 0.4391], ["Si", 0.5, 0.3333, 0.4391], ["Si", 0.6667, 0.6667, 0.4391], ["Si", 0.8333, 0.0, 0.4391], ["Si", 0.6667, 0.1667, 0.4391], ["Si", 0.8333, 0.5, 0.4391], ["Si", 0.0, 0.8333, 0.4391], ["Si", 0.0, 0.3333, 0.4391], ["C", 1.0, 0.5, 0.4253], ["C", 0.1667, 0.8333, 0.4253], ["C", 0.0, 0.0, 0.4253], ["C", 0.1667, 0.3333, 0.4253], ["C", 0.3333, 0.6667, 0.4253], ["C", 0.3333, 0.1667, 0.4253], ["C", 0.5, 0.5, 0.4253], ["C", 0.6667, 0.8333, 0.4253], ["C", 0.5, 1.0, 0.4253], ["C", 0.6667, 0.3333, 0.4253], ["C", 0.8333, 0.6667, 0.4253], ["C", 0.8333, 0.1667, 0.4253], ["Si", 1.0, 0.5, 0.3834], ["Si", 0.1667, 0.8333, 0.3834], ["Si", 0.0, 0.0, 0.3834], ["Si", 0.1667, 0.3333, 0.3834], ["Si", 0.3333, 0.6667, 0.3834], ["Si", 0.3333, 0.1667, 0.3834], ["Si", 0.5, 0.5, 0.3834], ["Si", 0.6667, 0.8333, 0.3834], ["Si", 0.5, 1.0, 0.3834], ["Si", 0.6667, 0.3333, 0.3834], ["Si", 0.8333, 0.6667, 0.3834], ["Si", 0.8333, 0.1667, 0.3834], ["C", 0.1667, 0.6667, 0.3694], ["C", 0.3333, 0.0, 0.3694], ["C", 0.1667, 0.1667, 0.3694], ["C", 0.3333, 0.5, 0.3694], ["C", 0.5, 0.8333, 0.3694], ["C", 0.5, 0.3333, 0.3694], ["C", 0.6667, 0.6667, 0.3694], ["C", 0.8333, 0.0, 0.3694], ["C", 0.6667, 0.1667, 0.3694], ["C", 0.8333, 0.5, 0.3694], ["C", 0.0, 0.8333, 0.3694], ["C", 0.0, 0.3333, 0.3694], ["H", 0.1667, 0.6667, 0.3458], ["H", 0.3333, 0.0, 0.3458], ["H", 0.1667, 0.1667, 0.3458], ["H", 0.3333, 0.5, 0.3458], ["H", 0.5, 0.8333, 0.3458], ["H", 0.5, 0.3333, 0.3458], ["H", 0.6667, 0.6667, 0.3458], ["H", 0.8333, 0.0, 0.3458], ["H", 0.6667, 0.1667, 0.3458], ["H", 0.8333, 0.5, 0.3458], ["H", 0.0, 0.8333, 0.3458], ["H", 0.0, 0.3333, 0.3458], ["Si", 0.0004, 0.5026, 0.0003], ["Si", 0.1664, 0.8362, 0.9996], ["Si", 0.9997, 0.0023, 0.0009], ["Si", 0.1659, 0.339, 0.999], ["Si", 0.3316, 0.6696, 0.9999], ["Si", 0.3296, 0.1662, 0.9994], ["Si", 0.5002, 0.5021, 0.9996], ["Si", 0.6655, 0.8337, 0.0009], ["Si", 0.497, 0.9987, 0.0001], ["Si", 0.6657, 0.3364, 0.9995], ["Si", 0.8302, 0.6669, 0.9999], ["Si", 0.8329, 0.1666, 0.0008], ["C", 0.166, 0.67, 0.0141], ["C", 0.332, 0.0016, 0.0141], ["C", 0.1656, 0.1706, 0.0134], ["C", 0.3337, 0.503, 0.0132], ["C", 0.499, 0.8337, 0.0141], ["C", 0.4974, 0.3331, 0.0133], ["C", 0.6652, 0.6676, 0.0144], ["C", 0.8329, 0.0003, 0.0148], ["C", 0.6651, 0.1679, 0.0127], ["C", 0.8328, 0.5012, 0.0138], ["C", 0.9991, 0.8343, 0.0133], ["C", 0.9986, 0.3346, 0.014], ["Si", 0.1666, 0.6675, 0.0557], ["Si", 0.3331, 0.0002, 0.0556], ["Si", 0.1666, 0.1678, 0.0554], ["Si", 0.3335, 0.5006, 0.0553], ["Si", 0.4996, 0.8331, 0.0557], ["Si", 0.4994, 0.3331, 0.0553], ["Si", 0.6663, 0.6667, 0.0558], ["Si", 0.8334, 1.0, 0.0561], ["Si", 0.6663, 0.1671, 0.0553], ["Si", 0.8332, 0.5001, 0.0555], ["Si", 0.9999, 0.8333, 0.0555], ["Si", 0.9999, 0.3335, 0.0556], ["C", 0.1667, 0.5, 0.0695], ["C", 0.3333, 0.8333, 0.0695], ["C", 0.1667, 1.0, 0.0695], ["C", 0.3333, 0.3333, 0.0695], ["C", 0.5, 0.6667, 0.0695], ["C", 0.5, 0.1667, 0.0695], ["C", 0.6667, 0.5, 0.0695], ["C", 0.8333, 0.8333, 0.0695], ["C", 0.6667, 1.0, 0.0695], ["C", 0.8333, 0.3333, 0.0695], ["C", 0.0, 0.6667, 0.0695], ["C", 0.0, 0.1667, 0.0695], ["Si", 0.1667, 0.5, 0.1114], ["Si", 0.3333, 0.8333, 0.1114], ["Si", 0.1667, 1.0, 0.1114], ["Si", 0.3333, 0.3333, 0.1114], ["Si", 0.5, 0.6667, 0.1114], ["Si", 0.5, 0.1667, 0.1114], ["Si", 0.6667, 0.5, 0.1114], ["Si", 0.8333, 0.8333, 0.1114], ["Si", 0.6667, 1.0, 0.1114], ["Si", 0.8333, 0.3333, 0.1114], ["Si", 0.0, 0.6667, 0.1114], ["Si", 0.0, 0.1667, 0.1114], ["C", 0.1667, 0.6667, 0.1253], ["C", 0.3333, 0.0, 0.1253], ["C", 0.1667, 0.1667, 0.1253], ["C", 0.3333, 0.5, 0.1253], ["C", 0.5, 0.8333, 0.1253], ["C", 0.5, 0.3333, 0.1253], ["C", 0.6667, 0.6667, 0.1253], ["C", 0.8333, 0.0, 0.1253], ["C", 0.6667, 0.1667, 0.1253], ["C", 0.8333, 0.5, 0.1253], ["C", 0.0, 0.8333, 0.1253], ["C", 0.0, 0.3333, 0.1253], ["Si", 0.1667, 0.6667, 0.1671], ["Si", 0.3333, 0.0, 0.1671], ["Si", 0.1667, 0.1667, 0.1671], ["Si", 0.3333, 0.5, 0.1671], ["Si", 0.5, 0.8333, 0.1671], ["Si", 0.5, 0.3333, 0.1671], ["Si", 0.6667, 0.6667, 0.1671], ["Si", 0.8333, 0.0, 0.1671], ["Si", 0.6667, 0.1667, 0.1671], ["Si", 0.8333, 0.5, 0.1671], ["Si", 0.0, 0.8333, 0.1671], ["Si", 0.0, 0.3333, 0.1671], ["C", 1.0, 0.5, 0.1809], ["C", 0.1667, 0.8333, 0.1809], ["C", 0.0, 0.0, 0.1809], ["C", 0.1667, 0.3333, 0.1809], ["C", 0.3333, 0.6667, 0.1809], ["C", 0.3333, 0.1667, 0.1809], ["C", 0.5, 0.5, 0.1809], ["C", 0.6667, 0.8333, 0.1809], ["C", 0.5, 1.0, 0.1809], ["C", 0.6667, 0.3333, 0.1809], ["C", 0.8333, 0.6667, 0.1809], ["C", 0.8333, 0.1667, 0.1809], ["Si", 1.0, 0.5, 0.2228], ["Si", 0.1667, 0.8333, 0.2228], ["Si", 0.0, 0.0, 0.2228], ["Si", 0.1667, 0.3333, 0.2228], ["Si", 0.3333, 0.6667, 0.2228], ["Si", 0.3333, 0.1667, 0.2228], ["Si", 0.5, 0.5, 0.2228], ["Si", 0.6667, 0.8333, 0.2228], ["Si", 0.5, 1.0, 0.2228], ["Si", 0.6667, 0.3333, 0.2228], ["Si", 0.8333, 0.6667, 0.2228], ["Si", 0.8333, 0.1667, 0.2228], ["C", 0.1667, 0.6667, 0.2367], ["C", 0.3333, 0.0, 0.2367], ["C", 0.1667, 0.1667, 0.2367], ["C", 0.3333, 0.5, 0.2367], ["C", 0.5, 0.8333, 0.2367], ["C", 0.5, 0.3333, 0.2367], ["C", 0.6667, 0.6667, 0.2367], ["C", 0.8333, 0.0, 0.2367], ["C", 0.6667, 0.1667, 0.2367], ["C", 0.8333, 0.5, 0.2367], ["C", 0.0, 0.8333, 0.2367], ["C", 0.0, 0.3333, 0.2367], ["H", 0.1667, 0.6667, 0.2604], ["H", 0.3333, 0.0, 0.2604], ["H", 0.1667, 0.1667, 0.2604], ["H", 0.3333, 0.5, 0.2604], ["H", 0.5, 0.8333, 0.2604], ["H", 0.5, 0.3333, 0.2604], ["H", 0.6667, 0.6667, 0.2604], ["H", 0.8333, 0.0, 0.2604], ["H", 0.6667, 0.1667, 0.2604], ["H", 0.8333, 0.5, 0.2604], ["H", 0.0, 0.8333, 0.2604], ["H", 0.0, 0.3333, 0.2604], ["Ti", 0.6813, 0.5579, 0.7887], ["O", 0.8179, 0.6629, 0.643], ["O", 0.3396, 0.3305, 0.8592], ["O", 0.1757, 0.8481, 0.6422], ["O", 0.1386, 0.0073, 0.805], ["Ti", 0.5817, 0.1849, 0.7935], ["Ti", 0.9693, 0.8655, 0.8258], ["O", 0.1757, 0.851, 0.9628], ["O", 0.891, 0.9837, 0.8038], ["O", 0.5266, 0.0909, 0.7565], ["O", 0.8547, 0.398, 0.8622], ["O", 0.9947, 0.7281, 0.8554], ["Ti", 0.1875, 0.0097, 0.9361], ["O", 0.855, 0.7171, 0.8018], ["O", 0.7071, 0.6031, 0.862], ["O", 0.4463, 0.15, 0.8245], ["Ti", 0.6591, 0.9967, 0.6654], ["O", 0.0747, 0.4132, 0.7486], ["O", 0.3607, 0.846, 0.8622], ["O", 0.0029, 0.5416, 0.8056], ["O", 0.5382, 0.346, 0.6905], ["O", 0.0354, 0.1265, 0.7538], ["O", 0.6546, 0.3343, 0.6426], ["O", 0.017, 0.5069, 0.9644], ["O", 0.8658, 0.8806, 0.8592], ["Ti", 0.1865, 0.9862, 0.6675], ["O", 0.4047, 0.5988, 0.7111], ["O", 0.9611, 0.1825, 0.8622], ["O", 0.1677, 0.3622, 0.9631], ["O", 0.1677, 0.6427, 0.6948], ["O", 0.1461, 0.323, 0.6418], ["Ti", 0.288, 0.1592, 0.8324], ["Ti", 0.014, 0.0539, 0.8848], ["Ti", 0.3492, 0.6908, 0.6848], ["O", 0.0338, 0.8821, 0.6921], ["Ti", 0.5091, 0.1873, 0.6725], ["O", 0.0986, 0.1999, 0.6993], ["Ti", 0.3413, 0.3555, 0.9003], ["O", 0.4815, 0.844, 0.9096], ["O", 0.3411, 0.0396, 0.6903], ["Mg", 0.6784, 0.3969, 0.8807], ["O", 0.5211, 0.0227, 0.6417], ["Mg", 0.8136, 0.0773, 0.8301], ["O", 0.0088, 0.2691, 0.8036], ["O", 0.3072, 0.1478, 0.9634], ["Mg", 0.8102, 0.9655, 0.7611], ["O", 0.8125, 0.6539, 0.9641], ["O", 0.8004, 0.1312, 0.7403], ["Ti", 0.0065, 0.1882, 0.666], ["Ti", 0.6662, 0.5125, 0.6689], ["Ti", 0.3672, 0.483, 0.8283], ["O", 0.4786, 0.977, 0.9643], ["Ti", 0.65, 0.7387, 0.8689], ["O", 0.7113, 0.7484, 0.9055], ["Ti", 0.993, 0.2496, 0.7266], ["O", 0.6522, 0.926, 0.8576], ["O", 0.5141, 0.8715, 0.6943], ["O", 0.956, 0.3207, 0.6913], ["O", 0.1573, 0.5536, 0.8577], ["Ti", 0.8719, 0.7185, 0.8905], ["O", 0.3359, 0.1566, 0.6426], ["Ti", 0.9837, 0.5062, 0.6812], ["O", 0.3421, 0.6684, 0.6441], ["Ti", 0.0763, 0.1437, 0.7912], ["O", 0.6665, 0.3551, 0.9632], ["Ti", 0.0897, 0.4496, 0.7884], ["O", 0.8282, 0.1584, 0.6416], ["O", 0.3177, 0.6751, 0.9636], ["O", 0.8133, 0.8392, 0.7307], ["O", 0.8574, 0.0658, 0.9088], ["O", 0.6593, 0.1721, 0.8875], ["Ti", 1.0, 0.56, 0.8453], ["O", 0.6711, 0.6709, 0.6912], ["O", 0.0044, 0.899, 0.9098], ["O", 0.815, 0.5539, 0.9101], ["O", 0.8331, 0.1482, 0.9646], ["O", 0.9959, 0.0024, 0.9639], ["O", 0.5254, 0.3934, 0.9087], ["O", 0.5389, 0.5431, 0.8131], ["O", 0.5215, 0.5007, 0.6425], ["O", 0.99, 0.3674, 0.9135], ["Ti", 0.6055, 0.0284, 0.7296], ["O", 0.0228, 0.0263, 0.6438], ["Ti", 0.8319, 0.9966, 0.9465], ["O", 0.6719, 0.3854, 0.7892], ["O", 0.5963, 0.8588, 0.7479], ["Ti", 0.3466, 0.843, 0.9386], ["O", 0.1833, 0.1716, 0.9102], ["O", 0.5167, 0.505, 0.9635], ["O", 0.1363, 0.0411, 0.8579], ["O", 0.6762, 0.8462, 0.9646], ["O", 0.658, 0.8551, 0.6415], ["Ti", 0.5868, 0.6959, 0.7279], ["Ti", 0.6655, 0.5012, 0.9428], ["O", 0.6957, 0.1349, 0.8087], ["Ti", 0.3074, 0.6726, 0.8818], ["O", 0.6375, 0.1366, 0.693], ["Ti", 0.8678, 0.2464, 0.8877], ["O", 0.8336, 0.5239, 0.69], ["O", 0.6074, 0.5833, 0.7548], ["O", 0.9983, 0.503, 0.6416], ["O", 0.2752, 0.5378, 0.8021], ["O", 0.2009, 0.6717, 0.9149], ["O", 0.4452, 0.6272, 0.8602], ["Ti", 0.5364, 0.9721, 0.8783], ["O", 0.8259, 0.0094, 0.6855], ["Ti", 0.8516, 0.8478, 0.6925], ["Ti", 0.1414, 0.49, 0.9387], ["O", 0.2694, 0.2835, 0.8062], ["O", 0.3112, 0.9776, 0.9163], ["O", 0.2954, 0.4926, 0.9083]]}, "structure_after_r2scan": {"lattice_angstrom": [[9.228, 5.328, 0.0], [-9.228, 5.328, 0.0], [0.0, 0.0, 45.208]], "sites_fractional": [["Si", 0.9996, 0.5003, 0.6058], ["Si", 0.169, 0.8343, 0.6059], ["Si", 0.0041, 0.0033, 0.6065], ["Si", 0.1664, 0.3333, 0.6058], ["Si", 0.3355, 0.6664, 0.6075], ["Si", 0.3361, 0.1673, 0.6061], ["Si", 0.5037, 0.5, 0.6068], ["Si", 0.666, 0.8342, 0.6052], ["Si", 0.5028, 0.0027, 0.6053], ["Si", 0.6667, 0.3337, 0.6059], ["Si", 0.8324, 0.6671, 0.607], ["Si", 0.8337, 0.1667, 0.6051], ["C", 0.1686, 0.6669, 0.5931], ["C", 0.3352, 0.0006, 0.592], ["C", 0.1696, 0.1682, 0.5923], ["C", 0.3351, 0.5, 0.5935], ["C", 0.499, 0.8337, 0.5922], ["C", 0.5006, 0.3331, 0.592], ["C", 0.6671, 0.6683, 0.5923], ["C", 0.8359, 0.0004, 0.5923], ["C", 0.6688, 0.1686, 0.5918], ["C", 0.8334, 0.5009, 0.5925], ["C", 0.0009, 0.8343, 0.5932], ["C", 0.0002, 0.3339, 0.592], ["Si", 0.1673, 0.6668, 0.5509], ["Si", 0.3338, 0.0001, 0.5504], ["Si", 0.1673, 0.1669, 0.5506], ["Si", 0.3338, 0.5, 0.5511], ["Si", 0.4992, 0.8329, 0.5506], ["Si", 0.4998, 0.3331, 0.5506], ["Si", 0.6667, 0.6668, 0.5507], ["Si", 0.834, 0.9998, 0.5505], ["Si", 0.6671, 0.1673, 0.5503], ["Si", 0.833, 0.5, 0.5507], ["Si", 0.9997, 0.8334, 0.5509], ["Si", 0.9997, 0.3333, 0.5504], ["C", 0.1667, 0.5, 0.5367], ["C", 0.3333, 0.8333, 0.5367], ["C", 0.1667, 1.0, 0.5367], ["C", 0.3333, 0.3333, 0.5367], ["C", 0.5, 0.6667, 0.5367], ["C", 0.5, 0.1667, 0.5367], ["C", 0.6667, 0.5, 0.5367], ["C", 0.8333, 0.8333, 0.5367], ["C", 0.6667, 1.0, 0.5367], ["C", 0.8333, 0.3333, 0.5367], ["C", 0.0, 0.6667, 0.5367], ["C", 0.0, 0.1667, 0.5367], ["Si", 0.1667, 0.5, 0.4948], ["Si", 0.3333, 0.8333, 0.4948], ["Si", 0.1667, 1.0, 0.4948], ["Si", 0.3333, 0.3333, 0.4948], ["Si", 0.5, 0.6667, 0.4948], ["Si", 0.5, 0.1667, 0.4948], ["Si", 0.6667, 0.5, 0.4948], ["Si", 0.8333, 0.8333, 0.4948], ["Si", 0.6667, 1.0, 0.4948], ["Si", 0.8333, 0.3333, 0.4948], ["Si", 0.0, 0.6667, 0.4948], ["Si", 0.0, 0.1667, 0.4948], ["C", 0.1667, 0.6667, 0.4808], ["C", 0.3333, 0.0, 0.4808], ["C", 0.1667, 0.1667, 0.4808], ["C", 0.3333, 0.5, 0.4808], ["C", 0.5, 0.8333, 0.4808], ["C", 0.5, 0.3333, 0.4808], ["C", 0.6667, 0.6667, 0.4808], ["C", 0.8333, 0.0, 0.4808], ["C", 0.6667, 0.1667, 0.4808], ["C", 0.8333, 0.5, 0.4808], ["C", 0.0, 0.8333, 0.4808], ["C", 0.0, 0.3333, 0.4808], ["Si", 0.1667, 0.6667, 0.4391], ["Si", 0.3333, 0.0, 0.4391], ["Si", 0.1667, 0.1667, 0.4391], ["Si", 0.3333, 0.5, 0.4391], ["Si", 0.5, 0.8333, 0.4391], ["Si", 0.5, 0.3333, 0.4391], ["Si", 0.6667, 0.6667, 0.4391], ["Si", 0.8333, 0.0, 0.4391], ["Si", 0.6667, 0.1667, 0.4391], ["Si", 0.8333, 0.5, 0.4391], ["Si", 0.0, 0.8333, 0.4391], ["Si", 0.0, 0.3333, 0.4391], ["C", 1.0, 0.5, 0.4253], ["C", 0.1667, 0.8333, 0.4253], ["C", 0.0, 0.0, 0.4253], ["C", 0.1667, 0.3333, 0.4253], ["C", 0.3333, 0.6667, 0.4253], ["C", 0.3333, 0.1667, 0.4253], ["C", 0.5, 0.5, 0.4253], ["C", 0.6667, 0.8333, 0.4253], ["C", 0.5, 1.0, 0.4253], ["C", 0.6667, 0.3333, 0.4253], ["C", 0.8333, 0.6667, 0.4253], ["C", 0.8333, 0.1667, 0.4253], ["Si", 1.0, 0.5, 0.3834], ["Si", 0.1667, 0.8333, 0.3834], ["Si", 0.0, 0.0, 0.3834], ["Si", 0.1667, 0.3333, 0.3834], ["Si", 0.3333, 0.6667, 0.3834], ["Si", 0.3333, 0.1667, 0.3834], ["Si", 0.5, 0.5, 0.3834], ["Si", 0.6667, 0.8333, 0.3834], ["Si", 0.5, 1.0, 0.3834], ["Si", 0.6667, 0.3333, 0.3834], ["Si", 0.8333, 0.6667, 0.3834], ["Si", 0.8333, 0.1667, 0.3834], ["C", 0.1667, 0.6667, 0.3694], ["C", 0.3333, 0.0, 0.3694], ["C", 0.1667, 0.1667, 0.3694], ["C", 0.3333, 0.5, 0.3694], ["C", 0.5, 0.8333, 0.3694], ["C", 0.5, 0.3333, 0.3694], ["C", 0.6667, 0.6667, 0.3694], ["C", 0.8333, 0.0, 0.3694], ["C", 0.6667, 0.1667, 0.3694], ["C", 0.8333, 0.5, 0.3694], ["C", 0.0, 0.8333, 0.3694], ["C", 0.0, 0.3333, 0.3694], ["H", 0.1667, 0.6667, 0.3458], ["H", 0.3333, 0.0, 0.3458], ["H", 0.1667, 0.1667, 0.3458], ["H", 0.3333, 0.5, 0.3458], ["H", 0.5, 0.8333, 0.3458], ["H", 0.5, 0.3333, 0.3458], ["H", 0.6667, 0.6667, 0.3458], ["H", 0.8333, 0.0, 0.3458], ["H", 0.6667, 0.1667, 0.3458], ["H", 0.8333, 0.5, 0.3458], ["H", 0.0, 0.8333, 0.3458], ["H", 0.0, 0.3333, 0.3458], ["Si", 0.9998, 0.4994, 0.0003], ["Si", 0.1658, 0.8327, 0.9999], ["Si", 0.0, 0.9998, 0.0011], ["Si", 0.1657, 0.3357, 0.9995], ["Si", 0.331, 0.6662, 0.0002], ["Si", 0.3293, 0.1631, 0.9994], ["Si", 0.4996, 0.4994, 0.9998], ["Si", 0.6651, 0.8313, 0.001], ["Si", 0.4964, 0.9956, 0.0], ["Si", 0.665, 0.3338, 0.9999], ["Si", 0.8296, 0.664, 0.9999], ["Si", 0.8328, 0.1652, 0.0009], ["C", 0.1654, 0.667, 0.0141], ["C", 0.3319, 0.9989, 0.0139], ["C", 0.1658, 0.1681, 0.0134], ["C", 0.3334, 0.5004, 0.0133], ["C", 0.4986, 0.8313, 0.0141], ["C", 0.4966, 0.3306, 0.0133], ["C", 0.665, 0.6655, 0.0143], ["C", 0.8329, 0.9987, 0.0147], ["C", 0.6644, 0.1654, 0.0126], ["C", 0.8328, 0.499, 0.0137], ["C", 0.9986, 0.8317, 0.0132], ["C", 0.9984, 0.3324, 0.0141], ["Si", 0.1664, 0.667, 0.0557], ["Si", 0.3331, 0.9997, 0.0556], ["Si", 0.1666, 0.1673, 0.0555], ["Si", 0.3336, 0.5002, 0.0554], ["Si", 0.4995, 0.8325, 0.0557], ["Si", 0.499, 0.3325, 0.0553], ["Si", 0.6662, 0.6663, 0.0557], ["Si", 0.8334, 0.9997, 0.0561], ["Si", 0.666, 0.1665, 0.0553], ["Si", 0.8333, 0.4998, 0.0555], ["Si", 0.9996, 0.8326, 0.0555], ["Si", 0.9997, 0.3331, 0.0557], ["C", 0.1667, 0.5, 0.0695], ["C", 0.3333, 0.8333, 0.0695], ["C", 0.1667, 1.0, 0.0695], ["C", 0.3333, 0.3333, 0.0695], ["C", 0.5, 0.6667, 0.0695], ["C", 0.5, 0.1667, 0.0695], ["C", 0.6667, 0.5, 0.0695], ["C", 0.8333, 0.8333, 0.0695], ["C", 0.6667, 1.0, 0.0695], ["C", 0.8333, 0.3333, 0.0695], ["C", 0.0, 0.6667, 0.0695], ["C", 0.0, 0.1667, 0.0695], ["Si", 0.1667, 0.5, 0.1114], ["Si", 0.3333, 0.8333, 0.1114], ["Si", 0.1667, 1.0, 0.1114], ["Si", 0.3333, 0.3333, 0.1114], ["Si", 0.5, 0.6667, 0.1114], ["Si", 0.5, 0.1667, 0.1114], ["Si", 0.6667, 0.5, 0.1114], ["Si", 0.8333, 0.8333, 0.1114], ["Si", 0.6667, 1.0, 0.1114], ["Si", 0.8333, 0.3333, 0.1114], ["Si", 0.0, 0.6667, 0.1114], ["Si", 0.0, 0.1667, 0.1114], ["C", 0.1667, 0.6667, 0.1253], ["C", 0.3333, 0.0, 0.1253], ["C", 0.1667, 0.1667, 0.1253], ["C", 0.3333, 0.5, 0.1253], ["C", 0.5, 0.8333, 0.1253], ["C", 0.5, 0.3333, 0.1253], ["C", 0.6667, 0.6667, 0.1253], ["C", 0.8333, 0.0, 0.1253], ["C", 0.6667, 0.1667, 0.1253], ["C", 0.8333, 0.5, 0.1253], ["C", 0.0, 0.8333, 0.1253], ["C", 0.0, 0.3333, 0.1253], ["Si", 0.1667, 0.6667, 0.1671], ["Si", 0.3333, 0.0, 0.1671], ["Si", 0.1667, 0.1667, 0.1671], ["Si", 0.3333, 0.5, 0.1671], ["Si", 0.5, 0.8333, 0.1671], ["Si", 0.5, 0.3333, 0.1671], ["Si", 0.6667, 0.6667, 0.1671], ["Si", 0.8333, 0.0, 0.1671], ["Si", 0.6667, 0.1667, 0.1671], ["Si", 0.8333, 0.5, 0.1671], ["Si", 0.0, 0.8333, 0.1671], ["Si", 0.0, 0.3333, 0.1671], ["C", 1.0, 0.5, 0.1809], ["C", 0.1667, 0.8333, 0.1809], ["C", 0.0, 0.0, 0.1809], ["C", 0.1667, 0.3333, 0.1809], ["C", 0.3333, 0.6667, 0.1809], ["C", 0.3333, 0.1667, 0.1809], ["C", 0.5, 0.5, 0.1809], ["C", 0.6667, 0.8333, 0.1809], ["C", 0.5, 1.0, 0.1809], ["C", 0.6667, 0.3333, 0.1809], ["C", 0.8333, 0.6667, 0.1809], ["C", 0.8333, 0.1667, 0.1809], ["Si", 1.0, 0.5, 0.2228], ["Si", 0.1667, 0.8333, 0.2228], ["Si", 0.0, 0.0, 0.2228], ["Si", 0.1667, 0.3333, 0.2228], ["Si", 0.3333, 0.6667, 0.2228], ["Si", 0.3333, 0.1667, 0.2228], ["Si", 0.5, 0.5, 0.2228], ["Si", 0.6667, 0.8333, 0.2228], ["Si", 0.5, 1.0, 0.2228], ["Si", 0.6667, 0.3333, 0.2228], ["Si", 0.8333, 0.6667, 0.2228], ["Si", 0.8333, 0.1667, 0.2228], ["C", 0.1667, 0.6667, 0.2367], ["C", 0.3333, 0.0, 0.2367], ["C", 0.1667, 0.1667, 0.2367], ["C", 0.3333, 0.5, 0.2367], ["C", 0.5, 0.8333, 0.2367], ["C", 0.5, 0.3333, 0.2367], ["C", 0.6667, 0.6667, 0.2367], ["C", 0.8333, 0.0, 0.2367], ["C", 0.6667, 0.1667, 0.2367], ["C", 0.8333, 0.5, 0.2367], ["C", 0.0, 0.8333, 0.2367], ["C", 0.0, 0.3333, 0.2367], ["H", 0.1667, 0.6667, 0.2604], ["H", 0.3333, 0.0, 0.2604], ["H", 0.1667, 0.1667, 0.2604], ["H", 0.3333, 0.5, 0.2604], ["H", 0.5, 0.8333, 0.2604], ["H", 0.5, 0.3333, 0.2604], ["H", 0.6667, 0.6667, 0.2604], ["H", 0.8333, 0.0, 0.2604], ["H", 0.6667, 0.1667, 0.2604], ["H", 0.8333, 0.5, 0.2604], ["H", 0.0, 0.8333, 0.2604], ["H", 0.0, 0.3333, 0.2604], ["Ti", 0.6833, 0.536, 0.7873], ["O", 0.8201, 0.6581, 0.6428], ["O", 0.3417, 0.3099, 0.8591], ["O", 0.1755, 0.8459, 0.6421], ["O", 0.1369, 0.9817, 0.805], ["Ti", 0.5814, 0.1634, 0.7931], ["Ti", 0.9664, 0.8433, 0.8258], ["O", 0.1735, 0.8427, 0.9629], ["O", 0.8895, 0.9616, 0.8037], ["O", 0.5233, 0.0692, 0.7569], ["O", 0.8513, 0.3771, 0.8627], ["O", 0.9925, 0.7075, 0.8556], ["Ti", 0.1874, 0.9991, 0.9367], ["O", 0.8552, 0.6939, 0.8018], ["O", 0.7087, 0.5884, 0.8623], ["O", 0.4458, 0.1259, 0.8245], ["Ti", 0.6605, 0.9909, 0.6647], ["O", 0.0808, 0.3968, 0.7494], ["O", 0.3611, 0.8264, 0.8619], ["O", 0.0021, 0.5158, 0.8058], ["O", 0.5431, 0.341, 0.6905], ["O", 0.0334, 0.1052, 0.7536], ["O", 0.6565, 0.3313, 0.6424], ["O", 0.0155, 0.5003, 0.9643], ["O", 0.8652, 0.8626, 0.8595], ["Ti", 0.1892, 0.9846, 0.667], ["O", 0.4083, 0.5873, 0.7099], ["O", 0.9605, 0.1657, 0.8627], ["O", 0.1674, 0.3552, 0.9635], ["O", 0.1717, 0.6359, 0.695], ["O", 0.1463, 0.3192, 0.6419], ["Ti", 0.2864, 0.1348, 0.832], ["Ti", 0.0123, 0.0348, 0.885], ["Ti", 0.3515, 0.6818, 0.6842], ["O", 0.0361, 0.8797, 0.6918], ["Ti", 0.5108, 0.182, 0.6723], ["O", 0.1001, 0.1902, 0.699], ["Ti", 0.3402, 0.3412, 0.9001], ["O", 0.4817, 0.8307, 0.9101], ["O", 0.3429, 0.0353, 0.6901], ["Mg", 0.6754, 0.3667, 0.8838], ["O", 0.5232, 0.02, 0.6417], ["Mg", 0.8167, 0.06, 0.8301], ["O", 0.0111, 0.245, 0.8044], ["O", 0.3067, 0.1407, 0.9633], ["Mg", 0.8089, 0.9507, 0.7605], ["O", 0.8109, 0.6491, 0.964], ["O", 0.8016, 0.1179, 0.7402], ["Ti", 0.0078, 0.1817, 0.6653], ["Ti", 0.6689, 0.5061, 0.6674], ["Ti", 0.3726, 0.4606, 0.8285], ["O", 0.4784, 0.9705, 0.9641], ["Ti", 0.6489, 0.7193, 0.8694], ["O", 0.7091, 0.7265, 0.9061], ["Ti", 0.9942, 0.236, 0.7261], ["O", 0.6529, 0.909, 0.858], ["O", 0.5144, 0.8629, 0.6936], ["O", 0.9575, 0.313, 0.6921], ["O", 0.1526, 0.5352, 0.8585], ["Ti", 0.8694, 0.6984, 0.8908], ["O", 0.3374, 0.1544, 0.6426], ["Ti", 0.9869, 0.4997, 0.6812], ["O", 0.3435, 0.6646, 0.6438], ["Ti", 0.0755, 0.1189, 0.7907], ["O", 0.6647, 0.3506, 0.9635], ["Ti", 0.0916, 0.4258, 0.7891], ["O", 0.8296, 0.1544, 0.6419], ["O", 0.3172, 0.668, 0.9637], ["O", 0.8147, 0.8243, 0.7308], ["O", 0.8543, 0.0475, 0.9091], ["O", 0.6578, 0.1547, 0.8883], ["Ti", 0.9956, 0.5385, 0.8453], ["O", 0.673, 0.6624, 0.6906], ["O", 0.0034, 0.8828, 0.91], ["O", 0.8117, 0.5343, 0.9107], ["O", 0.8343, 0.1489, 0.9646], ["O", 0.9968, 0.9986, 0.964], ["O", 0.5221, 0.3777, 0.9094], ["O", 0.5437, 0.5201, 0.813], ["O", 0.5237, 0.4974, 0.6424], ["O", 0.9918, 0.3523, 0.9137], ["Ti", 0.6065, 0.0149, 0.7289], ["O", 0.0212, 0.0227, 0.6434], ["Ti", 0.833, 0.9955, 0.9477], ["O", 0.673, 0.3634, 0.788], ["O", 0.5969, 0.8433, 0.7468], ["Ti", 0.3477, 0.8342, 0.9387], ["O", 0.1814, 0.1571, 0.9098], ["O", 0.5144, 0.4999, 0.9636], ["O", 0.1338, 0.0227, 0.8577], ["O", 0.677, 0.8429, 0.9646], ["O", 0.6589, 0.8501, 0.6413], ["Ti", 0.5885, 0.6805, 0.7272], ["Ti", 0.6629, 0.4959, 0.9433], ["O", 0.6969, 0.1151, 0.8086], ["Ti", 0.305, 0.6542, 0.8819], ["O", 0.6373, 0.1281, 0.6935], ["Ti", 0.868, 0.2293, 0.8882], ["O", 0.8395, 0.52, 0.6899], ["O", 0.6094, 0.5655, 0.7543], ["O", 0.9993, 0.4974, 0.6418], ["O", 0.2763, 0.5141, 0.8034], ["O", 0.2011, 0.6598, 0.9148], ["O", 0.4443, 0.6065, 0.8599], ["Ti", 0.5359, 0.954, 0.8783], ["O", 0.8256, 0.0018, 0.686], ["Ti", 0.8531, 0.8411, 0.6924], ["Ti", 0.1392, 0.4805, 0.9393], ["O", 0.27, 0.2587, 0.806], ["O", 0.3104, 0.9665, 0.9163], ["O", 0.295, 0.4786, 0.9083]]}, "definitions": "The barrier for holes is the channel's valence edge less the insulator's, and that for electrons is the insulator's conduction edge less the channel's. By our own rule, the glass's valence edge passes over one filled level for every 20 anions, which in oxides usually puts it 0.2 to 0.7 eV under the highest, and with nitrogen can put it further. Its conduction edge passes over up to as many empty levels that are spread over fewer than ten atoms.", "run_times": ["r²SCAN and HSE06 on the channel's crystal (8 atoms): 8 s on 16 vCPUs (Intel Xeon).", "melt, quench and vibrations of the glass with PET-MAD, 6 runs (107 atoms): 1,479 to 1,655 s each on 4 vCPUs (Intel Xeon).", "r²SCAN relaxation of the glass in the DFT code, 6 runs (107 atoms): 259 to 1,138 s each on 16 vCPUs (Intel Xeon).", "levels of the glass in the DFT code, once with HSE06 and twice with dielectric-dependent PBE0, 6 runs (107 atoms): 349 to 669 s each on 16 vCPUs (AMD EPYC, Intel Xeon).", "melt and quench of the insulator on the channel with PET-MAD, 10 runs (279 atoms): 1,366 to 5,157 s each on 16 vCPUs (AMD EPYC).", "r²SCAN relaxation of the stack in the DFT code, 10 runs (375 atoms): 208 to 536 s each on 16 vCPUs (Intel Xeon)."]}